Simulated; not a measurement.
{"formula": "TlCuPaS4", "space_group": "P2_1/m", "property": "orbital make-up of the electronic states", "method": {"name": "r²SCAN, with Löwdin's projections of the states", "program": "our DFT code", "known_error": "In our tests on 61 crystals, our DFT code and VASP agreed within 0.05 eV on a centre and 1 point on a share nine times in ten, but another choice of orbitals often changes a share by 10 to 60% of itself, and typically moves a centre by 0.1 eV, or by 0.3 for an early metal's d and 0.7 for a metal's p."}, "notes": ["Our DFT code projects the states on free atoms' orbitals, made orthogonal by Löwdin's method, and our own script averages over energy, so counts and shares are approximate.", "A shell's centre is the mean energy of the middle 80% of its filled states, over all its element's atoms, and its marks are the means around their 10% and 90% points. Its count includes its share of the bonds, so a formally empty shell has one too.", "Energies are from the Fermi level, and states are counted down to −12 eV, or −17 for Tl 6s, Tl 6p, Pa 6d and S 3p. A shell may have gaps between its marks, so its centre is a mean and needn't be a level. Weight in a distant band can pull a mark far out, and the centre too.", "In reality the 5f states of Pa are much changed by spin–orbit coupling and by correlation, which are left out, so their figures are only a rough guide.", "Densities of states are of both spins, and are converged to about 5%, except beside narrow peaks and in dips. Those at the Fermi level are averaged over about 0.1 eV, so beside a steep edge they take in its tail.", "The rest of the states lies in shells that aren't named, such as most elements' outer s, or in no orbital, as between the atoms. Most metals' empty p shells aren't projected on, so their neighbours' counts and shares take in part of that weight.", "The d shell of Pa is wide enough to take in part of the neighbours' states, so its weight in the filled states and at the Fermi level can be too high.", "These states are calculated without spin–orbit coupling, which would split Tl 6p.", "The remaining notes are on the crystal's structure and ground state.", "Few compounds of Pa have been made, so a missing competing phase is likelier than usual."], "structure": {"cell": {"a": 6.667, "b": 5.572, "c": 8.984, "beta": 107.88}, "sites": [["Tl", "2e", 0.2408, 0.25, 0.4499], ["Cu", "2e", 0.7418, 0.25, 0.8228], ["Pa", "2e", 0.2339, 0.25, 0.9407], ["S", "2e", 0.9294, 0.25, 0.0821], ["S", "2e", 0.9513, 0.25, 0.6679], ["S", "4f", 0.4807, 0.5158, 0.8008]], "relaxed_in": "r²SCAN", "starting_structure": "a calculated one from the Alexandria database"}, "values": {"filled_shells": {"Tl 6s": {"electrons_per_atom": 1.9, "centre_eV": -4.66, "lower_mark_eV": -6.3, "upper_mark_eV": -1.7}, "Tl 6p": {"electrons_per_atom": 0.8, "centre_eV": null, "lower_mark_eV": null, "upper_mark_eV": -1.4}, "Cu 3d": {"electrons_per_atom": 9.6, "centre_eV": -2.85, "lower_mark_eV": -4.3, "upper_mark_eV": -1.2}, "Pa 6d": {"electrons_per_atom": 2.7, "centre_eV": null, "lower_mark_eV": null, "upper_mark_eV": -1.8}, "Pa 5f": {"electrons_per_atom": 1.7, "centre_eV": -1.99, "lower_mark_eV": -4.2, "upper_mark_eV": -0.7}, "S 3p": {"electrons_per_atom": 4.4, "centre_eV": -3.26, "lower_mark_eV": -5.6, "upper_mark_eV": -1.2}}, "states_at_the_fermi_level_per_eV_per_atom": 0.12, "mean_states_per_eV_per_atom_in_ranges_from_the_fermi_level": {"−1.5 to 0 eV": 0.54, "−0.3 to 0 eV": 0.11, "0 to 0.3 eV": 0.14, "0 to 1.5 eV": 1.09}, "shares_at_the_fermi_level_percent": {"S 3p": 47, "Pa 5f": 32, "Cu 3d": 12, "Pa 6d": 3, "Tl 6p": 1, "the rest": 5}, "states_at_the_fermi_level_per_eV_per_atom_of_its_element": {"Tl 6s": 0.001, "Tl 6p": 0.007, "Cu 3d": 0.094, "Pa 6d": 0.027, "Pa 5f": 0.26, "S 3p": 0.096}}, "ground_state": {"method": "r²SCAN", "program": "our DFT code", "energy_above_hull_meV_per_atom": 12, "magnetic_order": "none"}, "notes_on_the_results": {"notes": ["Part of Tl 6p lies far down, among the s bands, which pull its lower mark down to −13.0 eV, and can pull its centre too, which comes out at −5.00 eV, so neither is given as a value.", "Part of Pa 6d lies far down, among the s bands, which pull its lower mark down to −13.2 eV, and can pull its centre too, which comes out at −5.44 eV, so neither is given as a value.", "Within 1.5 eV of the Fermi level the density of states, per eV and atom and averaged over about 0.1 eV, is highest (2.67) at +0.90 eV. Within 1.5 eV of the Fermi level it is lowest (0.11) at −0.20 eV."]}, "run_times": {"this_property": ["Our DFT code, r²SCAN single point with density of states (14 atoms, 168 k-points, 1,056-point k-mesh for the density of states): 1.7 min on 16 vCPUs (Intel Xeon)."]}}